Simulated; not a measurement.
{"fragment": "AlH(CH3)2", "formula": "AlC2H7", "covered_by": "CH2CHCH2*, 3 in the cell, or 3.3 a nm²", "face": "CoAl(110)", "about": "Part of a network of reactions for the thermal atomic layer deposition of CoAl on itself. The slab was cut from the crystal at rev-vdW-DF2's lattice (a = 2.839 Å), and is 6.2 Å thick, with its lowest 50% of atoms held and Al and Co outermost. It's the face that NiAl and RhAl have lowest in rev-vdW-DF2, and its surface energy is 5% above that of CoAl's own lowest, (210), at the middle of the film's range of chemical potentials. In rev-vdW-DF2's tests of this slab with Cl, CO and an adatom, a finer k-mesh than the energies' moved an energy of adsorption by up to 0.02 eV (0.8%), a wider cell (where the site was the same) by 0.006 eV (0.3%), and more held layers by 0.04 eV (1.9%), where the percentages are of those energies' mean size. The clean slab has no moment in rev-vdW-DF2, but r²SCAN+rVV10 has a magnetic state that is 41 meV an atom lower, which isn't used.", "method": "Plane-wave PAW DFT in our DFT code. rev-vdW-DF2 made the structures and vibrations, from starts that learned potentials proposed, and r²SCAN+rVV10, optB88-vdW and RPBE are single points on those structures. optB88-vdW is close kin to rev-vdW-DF2, so their agreement shows little. RPBE has no dispersion, so it binds large fragments too weakly, to the slab and to each other. A star marks what is adsorbed. Energies are electronic, with no zero-point energy unless they say so. PET-MAD ran with D3 dispersion. The slab is Al32Co32, with its lowest 32 atoms held, in a cell of 0.91 nm² by 25 Å, with a dipole correction. Its k-mesh is 2×2 shifted for structures and 3×3 shifted for energies, which are extrapolated from a Gaussian smearing of 0.2 eV. Each energy had a search for lower electronic states. rev-vdW-DF2's also tested for a magnet, and the other methods have spin only where it found one. In a bond or a structure the slab's atoms are marked (s) and the layer's (l), and z is from the slab's highest atom under the layer alone. Atoms count as bonded within 1.22 times the sum of their covalent radii plus 0.1 Å, and hollows of different stacking aren't told apart. Wavenumbers are with the slab held still, so by the reduced mass the stretch of a bond to one of its atoms is too low, by up to about half where that atom is much the lighter. The layer is held still too, so the stretch of a heavy atom's bond to one of its light atoms can be several times too low. The layer's copies are spectators, and whatever the equation names is added to them. Every structure has that same count, which stay whole on the slab but are arranged anew, and its energy is taken against the layer alone, as its own search arranged it, which needn't be the lowest way. What is added can squeeze the spectators into the rest of a small cell, which can cost more than on a wide face at this coverage. Only a metal atom that is added, bare or in a complex, may bond to spectators, and not if one of its ligands is their like. Any other bond to one counts as another species, and so as another step. Whether such a layer would form, or last at a process's temperature, isn't tested here.", "the_layer_alone_in_rev-vdW-DF2": {"copies_by_their_bonds": {"C to 1 Co (×3)": 2, "C to 1 Al and 1 Co; C to 1 Co (×2)": 1}}, "known_errors": ["Against 9 binding energies of H, O and small molecules on Ru, Rh and Ir, derived from measurements, the mean absolute error was 0.33 eV (29% of the mean size) in rev-vdW-DF2, 0.49 (43%) in r²SCAN+rVV10, 0.33 (29%) in optB88-vdW and 0.29 (25%) in RPBE. In rev-vdW-DF2, all of them were too strong. RPBE's error is mostly that of NH₃ and two alkanes, which it binds too weakly or not at all. In rev-vdW-DF2, 7 differences between them of over 0.2 eV (0.61 on average) were 25% off, and 100% had the right sign. So rev-vdW-DF2 missed our pass mark (0.2 eV and 25%, with differences under 50% off and 85% right in sign). Trends between faces are barely tested. No measured case had a halogen, a precursor or a large ligand, or was on Mo or a compound.", "In all 26 whole reactions that were checked against tabulated enthalpies (of metal halides, carbonyls and RuO₄), all four methods put the way from the gaseous precursor to the film too far uphill, by a mean 1.6 to 1.9 eV a molecule (47% to 57% of the mean size). Their spread doesn't show this error, and how it's shared among the steps is unknown.", "That check is of clean faces. Among spectators only two values were checked, water's binding among O on Ru and CO's barrier to burning among O on Rh (with 0.44 of a layer, against the measured 0.5), and the mean absolute error was 0.18 eV (20% of the mean size) in rev-vdW-DF2, 0.33 (37%) in r²SCAN+rVV10, 0.18 (21%) in optB88-vdW and 0.27 (30%) in RPBE. These are too few for a pass.", "A lower arrangement may exist. A fragment that is no step's reactant has seldom had such a start.", "Of 161 random states and tops on covered faces, a search twice as long from another seed found one lower by over 0.1 eV for 29 (18%), by 1.12 eV at most, and only a higher one for 25. It found one for 1 of the 2 that had none.", "In 14 random cases with no spin in the narrower cells, VASP's r²SCAN+rVV10 gave the saddles' heights over their two ends within 0.008 eV of this program's on average (1.0% of their mean size), and 0.04 eV at worst."], "search": "The learned potential PET-MAD relaxed 56 starts, and then 32 changes to the lowest. The starts brought the free molecule down onto the layer or into a hole in it, or took its poses from the clean face, so a lower form may lie behind a barrier. Some were set aside, as it broke up (1 start). Another learned potential relaxed the lowest again. DFT relaxed 6 of the proposed structures.", "reaction": "AlH(CH3)2(g) → AlH(CH3)2*", "its_energy_eV": {"covered": {"rev-vdW-DF2": -2.39, "r²SCAN+rVV10": -2.82, "optB88-vdW": -2.34, "RPBE": -1.16, "range": "1.66 eV, 76% of their mean size (0.48 eV without RPBE)", "signs": "agree"}, "clean": {"rev-vdW-DF2": -2.56, "r²SCAN+rVV10": -2.85, "optB88-vdW": -2.49, "RPBE": -1.82}}, "rise_from_the_clean_face_eV": {"rev-vdW-DF2": 0.17, "r²SCAN+rVV10": 0.03, "optB88-vdW": 0.15, "RPBE": 0.66, "range": "0.63 eV, 250% of their mean size (0.14 eV without RPBE)", "signs": "too near zero to tell"}, "entrance": "PET-MAD pressed the molecule through the layer onto the slab and lifted it off in several ways, and DFT relaxed only the highest point of the lowest one or two, with the height of its centre held and springs that keep its bonds from stretching far, which can raise it. A point whose layer then moved by over 0.8 Å is passed over, so the easiest way in may be lower. It lay 4.9 Å from the slab, and at -0.32 eV against the free molecule in rev-vdW-DF2. So no clear barrier over the gas was seen, but the potential may hide one further in. The layer moved by up to 0.6 Å in that relaxation, so a point further in may lie higher.", "in_rev-vdW-DF2": {"bonded": "Al to 2 Al and 2 Co; H to 1 Co", "bonded_on_the_clean_face": "Al to 2 Al and 2 Co; H to 1 Co", "bonds_to_the_slab_Å": {"Al1–Co(s)": [2.48, 2.61], "Al1–Al(s)": [2.89, 2.96], "H10–Co(s)": [1.54]}, "own_bonds_Å": {"Al1–C2": 2.0, "Al1–C6": 2.01, "Al1–H10": 1.9}, "bader_charge_e": 0.14, "bader_charges_e": {"Al1": 2.06, "C2": -0.67, "C6": -0.66}, "work_function_eV": {"the_layer_alone": 4.0, "with_it": 4.32}, "wavenumbers_cm-1": "67 119 132 142 162 187 216 250 263 271 533 559 565 602 608 697 920 1144 1167 1389 1396 1403 1417 1727 2905 2907 2956 2965 3048 3063", "to_the_nearest_spectators_Å": ["H5–H(l) 1.80", "H7–H(l) 1.84", "Al1–H(l) 3.34"], "structure_Å": "Al1 0.00 0.00 2.00; C2 0.97 -0.91 3.49; H3 1.26 -0.12 4.20; H4 0.21 -1.52 4.01; H5 1.85 -1.55 3.36; C6 -1.36 0.96 3.11; H7 -2.05 1.66 2.62; H8 -0.82 1.53 3.90; H9 -1.98 0.21 3.64; H10 1.03 1.50 1.43; Al(s) -1.54 1.28 -0.08; Al(s) 1.82 -1.06 -0.09; Co(s) 0.96 1.25 -0.08; Co(s) -0.63 -0.99 -0.19; H(l) 2.06 -2.99 2.29; H(l) -3.87 1.78 2.44; H(l) -1.65 -2.87 2.43"}, "doubts": ["Some of these results are doubtful; see the notes after them."], "notes_on_the_results": {"doubts": ["In rev-vdW-DF2 1 of 3 starts of AlH(CH3)2* on the clean face didn't stay as they were. The lowest of those became Al(CH3)* + CH3* + H*, 0.41 eV below the given state, which may be short-lived.", "On PET-MAD 37 of 112 starts of AlH(CH3)2* on the clean face broke up, so it may split as it lands. Its state is only the lowest that stayed whole."]}, "run_times": ["a search for a fragment's layers with the learned potential PET-MAD (128 atoms): 2,204 s on 16 vCPUs (AMD EPYC).", "anneals by molecular dynamics, and relaxations with a learned potential, and not DFT (88 atoms): 140 s on one shared H100.", "relaxations with a learned potential, and not DFT, 2 runs (88 to 98 atoms): 1 to 2 s each on one shared H100.", "rev-vdW-DF2 relaxation of a slab in our DFT code, 10 runs (88 to 98 atoms): 81 to 269 s each on 16 vCPUs (AMD EPYC).", "rev-vdW-DF2 single point on a slab in our DFT code, with a search for lower electronic states, 6 runs (88 to 98 atoms): 43 to 1,687 s each on 16 vCPUs (AMD EPYC, Intel Xeon).", "a search for a fragment's poses with the learned potential PET-MAD (74 atoms): 850 s on 16 vCPUs (AMD EPYC).", "a search for a fragment's poses among spectators with the learned potential PET-MAD (98 atoms): 839 s on 16 vCPUs (AMD EPYC).", "r²SCAN+rVV10 single point on a slab in our DFT code, with a search for lower electronic states, 4 runs (88 to 98 atoms): 83 to 216 s each on 16 vCPUs (AMD EPYC, Intel Xeon).", "optB88-vdW single point on a slab in our DFT code, with a search for lower electronic states, 4 runs (88 to 98 atoms): 38 to 92 s each on 16 vCPUs (AMD EPYC, Intel Xeon).", "RPBE single point on a slab in our DFT code, with a search for lower electronic states, 4 runs (88 to 98 atoms): 26 to 36 s each on 16 vCPUs (AMD EPYC, Intel Xeon).", "rev-vdW-DF2 force constants of an adsorbate by finite differences in our DFT code, 2 runs (98 atoms): 275 to 487 s each on 16 vCPUs (AMD EPYC, Intel Xeon).", "rev-vdW-DF2 relaxation with a molecule's height held in our DFT code, with the learned potential PET-MAD choosing the steps, 2 runs (98 atoms): 98 to 294 s each on 16 vCPUs (AMD EPYC, Intel Xeon)."]}